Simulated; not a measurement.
{"material": "amorphous SiO₂/largely crystalline HfO₂ with an oxide layer of 50% Ca and 50% Pb", "family": "dipole layers between amorphous silica and largely crystalline hafnia", "design": {"dopant": "Ca", "codopant": "Pb", "share": 50}, "added_cations_1e14_per_cm2": {"Ca": 3.63, "Pb": 3.63}, "method": "Learned potentials made this structure. NEP89 quenched the two films, and PET-MAD relaxed them, and then, with every mass set to 25 u, melted the middle of the stack at 5000 K, held it at 3200 K for 4.5 ps, cooled it to 1400 K in 9 ps and then to 100 K, and relaxed it. r²SCAN at 500 eV (PAW, Γ point, dipole correction) then relaxed it for up to 12 steps, towards 0.12 eV/Å. Atoms tagged 0 stayed where the potentials put them, and those tagged 2 moved as one body. The undoped stacks' and crystalline oxides' values were calculated beforehand in the DFT code, with the same PAW files. A threshold shift is the vacuum step of a blank, which is the same stack with a layer of HfO₂, less this stack's.", "check_against_measurements": "This method missed its check: for six elements, differences between mean shifts were 0.32 V off, where 0.25 was allowed and predicting no change gives 0.44. That supports a large change's direction, and not its size. The other quantities are unchecked. No measured shift was compared for Ca. No measured shift was compared for Pb.", "limits": "There is no silicon channel, gate metal or fixed charge, and the layer was put at the interface by hand. The potentials have no explicit long-range electrostatics. PET-MAD's energies favour large dipoles more than r²SCAN's do, so it probably exaggerates differences between layers. The slab's free faces can set its gap. The melt's height is fixed by an assumed volume for each oxide, which the added thickness mostly repeats.", "note": "This is one small glass. Its step scatters from glass to glass by 0.6 to 1.2 V, depending on the layer, so only the mean of many is a prediction. A state's shares are as the DFT code divides it among the atoms, and another division would give other shares.", "zero_of_the_shifts": "The blank only adds HfO₂ to HfO₂, which should shift nothing, yet its vacuum step lies 0.26 ± 0.05 V from that of the stack with no layer, for an unknown cause. So the zero of these shifts is unsure by about that much, and those from the blank were mostly more negative than the measured ones.", "threshold_shift_of_all_cells_V": {"mean": -0.841, "standard_error": 0.073, "cells": 128, "mean_from_the_stack_with_no_layer": -0.576}, "r2SCAN": {"vacuum_step_hafnia_less_silica_eV": -0.787, "slab_gap_eV": 3.384, "highest_filled_state_shares": {"O": 0.84, "Si": 0.01, "Hf": 0.03, "Pb": 0.12, "Ca": 0.0}, "lowest_empty_state_shares": {"O": 0.37, "Si": 0.02, "Hf": 0.02, "Pb": 0.55, "Ca": 0.05}, "threshold_shift_V": -1.037, "largest_force_left_eV_per_angstrom": 0.074, "dopants": {"Ca": {"effective_coordination_number": 4.82, "oxygen_bond_angstrom": 2.36, "share_of_its_oxygens_on_Si": 0.26, "share_of_its_oxygens_on_Hf": 0.74}, "Pb": {"effective_coordination_number": 3.43, "oxygen_bond_angstrom": 2.328, "share_of_its_oxygens_on_Si": 0.54, "share_of_its_oxygens_on_Hf": 0.54}}, "Si_O_Si_bridges": 44, "oxygens_on_one_Si": 8, "O_O_bonds": 0}, "structure_from_the_learned_potentials": {"cell_angstrom": [10.5, 10.5, 29.0], "elements": "O Si O O O O O O Si Si O O O Si O O O Si O O Si O O O Si Si O Si Si Si Si O O O O O O Si Si O Si O Si O O O O O Si Si O O O Si O O O Si O O Si O Si O O Si Si O O O O O Hf O O O Hf O O O O O O O O O Hf O Hf O O O O O O O Hf O O O O O Hf O Hf O O O Hf O Hf Hf Hf O O O Hf O Hf Hf O O O Hf Hf O Hf O Hf O O Hf O O O Hf O Hf Hf Hf O Hf O O Pb O O Ca Ca Ca O Pb O O O Pb Pb O Ca O", "tags": "1100001100011111010100011011000110001000100101011100010010010101011010002121112222112222121221221112211112122222121211112112212221221111121221111111111111111111", "positions_angstrom": [[9.85, 2.98, 12.733], [0.797, 1.136, 9.359], [7.84, 9.416, 5.708], [8.157, 5.403, 7.497], [1.144, 0.239, 5.955], [3.814, 4.537, 5.695], [6.275, 8.816, 10.432], [6.724, 0.859, 9.77], [5.002, 1.686, 6.23], [2.759, 5.348, 6.658], [5.724, 2.92, 5.484], [3.301, 1.778, 11.32], [4.293, 10.34, 9.736], [3.161, 0.174, 10.866], [0.242, 8.553, 12.803], [5.864, 6.825, 12.241], [7.448, 3.324, 9.006], [8.424, 5.342, 11.207], [1.737, 1.59, 8.077], [0.244, 4.738, 14.622], [8.158, 5.497, 5.87], [0.932, 2.723, 5.757], [3.029, 6.828, 6.076], [9.287, 4.768, 9.967], [9.514, 9.095, 11.844], [9.995, 9.21, 8.76], [9.805, 8.674, 10.28], [0.83, 2.585, 12.1], [6.322, 9.556, 6.274], [4.019, 7.942, 6.692], [8.679, 4.283, 8.548], [5.212, 5.733, 10.051], [7.845, 6.713, 10.573], [1.177, 5.092, 6.557], [6.14, 9.698, 7.892], [0.122, 8.522, 5.712], [3.269, 9.733, 12.166], [4.744, 5.787, 8.554], [5.435, 4.437, 5.939], [9.903, 0.354, 8.81], [5.628, 5.34, 11.559], [5.652, 0.36, 5.614], [0.051, 3.935, 6.335], [9.234, 5.478, 12.596], [9.838, 3.474, 7.729], [5.221, 2.964, 10.144], [8.956, 8.503, 7.748], [1.71, 0.035, 10.162], [9.486, 4.257, 13.702], [6.244, 2.271, 9.115], [4.578, 7.365, 8.129], [5.369, 8.294, 5.86], [9.338, 4.465, 5.381], [6.964, 7.774, 11.427], [8.583, 6.984, 5.47], [2.973, 9.179, 6.601], [0.576, 2.296, 10.486], [1.333, 9.26, 6.559], [5.412, 1.902, 7.776], [1.768, 3.858, 12.491], [9.041, 8.372, 6.126], [4.146, 9.87, 15.323], [1.845, 1.586, 6.457], [8.061, 8.478, 12.365], [5.596, 4.886, 7.501], [4.584, 2.754, 11.605], [5.853, 10.016, 9.445], [3.397, 1.702, 6.048], [9.392, 0.159, 12.175], [3.217, 5.222, 8.241], [0.969, 8.95, 8.115], [6.674, 5.241, 5.24], [6.419, 7.766, 23.333], [9.11, 7.752, 18.143], [10.376, 6.028, 23.707], [9.21, 0.484, 17.923], [7.888, 9.448, 18.244], [6.443, 9.403, 19.713], [2.318, 9.524, 23.754], [5.122, 9.515, 23.703], [2.636, 4.268, 21.93], [10.417, 4.279, 21.744], [7.133, 9.532, 16.396], [6.617, 0.982, 18.241], [2.318, 6.018, 23.748], [7.892, 0.769, 21.942], [6.418, 0.767, 23.33], [7.564, 9.52, 23.76], [7.833, 5.999, 18.596], [10.423, 0.771, 21.747], [1.631, 4.012, 18.541], [10.368, 2.531, 23.698], [2.642, 0.769, 21.939], [1.212, 9.486, 19.983], [5.173, 7.761, 21.745], [7.895, 7.774, 21.949], [2.541, 9.538, 18.501], [4.424, 2.498, 19.971], [1.517, 0.806, 18.236], [5.165, 4.265, 21.737], [2.312, 2.523, 23.749], [1.185, 6.152, 19.75], [5.243, 0.627, 19.62], [6.92, 4.152, 18.426], [2.641, 5.905, 18.304], [10.425, 7.785, 21.754], [4.484, 4.341, 12.144], [7.889, 4.275, 21.937], [3.756, 6.018, 22.22], [7.559, 2.52, 23.748], [9.007, 6.024, 22.233], [1.168, 4.272, 23.327], [2.246, 4.646, 14.314], [5.171, 0.762, 21.742], [3.918, 9.499, 20.074], [5.121, 6.011, 23.699], [5.282, 7.693, 19.548], [9.674, 2.553, 19.937], [0.047, 7.834, 19.616], [5.596, 0.208, 16.421], [5.117, 2.519, 23.696], [2.172, 5.859, 16.285], [3.843, 7.776, 18.011], [1.174, 7.774, 23.337], [1.169, 0.772, 23.331], [3.921, 6.027, 20.06], [3.758, 9.519, 22.226], [7.564, 6.016, 23.758], [9.002, 2.524, 22.224], [4.15, 4.588, 17.94], [10.374, 9.532, 23.718], [3.752, 2.519, 22.219], [1.302, 7.992, 17.886], [7.046, 4.522, 11.604], [6.275, 1.813, 15.596], [0.003, 4.41, 19.529], [9.504, 4.931, 17.788], [6.414, 4.268, 23.325], [10.421, 0.673, 19.483], [9.011, 9.524, 22.238], [2.643, 7.771, 21.942], [5.261, 4.373, 19.564], [6.591, 7.461, 17.995], [9.179, 6.048, 20.14], [2.223, 7.63, 11.937], [6.44, 6.045, 20.071], [5.315, 1.963, 12.78], [3.802, 7.628, 15.568], [3.455, 1.034, 13.872], [2.935, 2.594, 17.447], [2.912, 6.534, 13.782], [10.439, 0.073, 14.096], [4.109, 0.417, 17.913], [2.949, 3.032, 15.162], [8.262, 3.802, 14.632], [10.462, 6.589, 16.215], [7.368, 1.841, 13.632], [1.34, 1.319, 13.005], [7.93, 2.58, 17.168], [9.185, 9.524, 20.084]]}, "structure_after_r2SCAN": {"cell_angstrom": [10.5, 10.5, 29.0], "elements": "O Si O O O O O O Si Si O O O Si O O O Si O O Si O O O Si Si O Si Si Si Si O O O O O O Si Si O Si O Si O O O O O Si Si O O O Si O O O Si O O Si O Si O O Si Si O O O O O Hf O O O Hf O O O O O O O O O Hf O Hf O O O O O O O Hf O O O O O Hf O Hf O O O Hf O Hf Hf Hf O O O Hf O Hf Hf O O O Hf Hf O Hf O Hf O O Hf O O O Hf O Hf Hf Hf O Hf O O Pb O O Ca Ca Ca O Pb O O O Pb Pb O Ca O", "tags": "1100001100011111010100011011000110001000100101011100010010010101011010002121112222112222121221221112211112122222121211112112212221221111121221111111111111111111", "positions_angstrom": [[9.813, 3.088, 12.601], [0.774, 1.15, 9.337], [7.84, 9.416, 5.708], [8.157, 5.403, 7.497], [1.144, 0.239, 5.955], [3.814, 4.537, 5.695], [6.226, 8.863, 10.454], [6.677, 0.895, 9.787], [5.002, 1.686, 6.23], [2.759, 5.348, 6.658], [5.724, 2.92, 5.484], [3.232, 1.852, 11.188], [4.252, 10.368, 9.662], [3.137, 0.23, 10.8], [0.26, 8.554, 12.762], [5.87, 6.848, 12.253], [7.448, 3.324, 9.006], [8.38, 5.393, 11.17], [1.737, 1.59, 8.077], [0.279, 4.826, 14.469], [8.158, 5.497, 5.87], [0.932, 2.723, 5.757], [3.029, 6.828, 6.076], [9.269, 4.806, 9.956], [9.514, 9.101, 11.842], [9.995, 9.21, 8.76], [9.785, 8.678, 10.273], [0.794, 2.683, 11.994], [6.322, 9.556, 6.274], [4.019, 7.942, 6.692], [8.679, 4.283, 8.548], [5.177, 5.784, 10.06], [7.788, 6.75, 10.516], [1.177, 5.092, 6.557], [6.14, 9.698, 7.892], [0.122, 8.522, 5.712], [3.255, 9.804, 12.1], [4.744, 5.787, 8.554], [5.435, 4.437, 5.939], [9.903, 0.354, 8.81], [5.598, 5.374, 11.56], [5.652, 0.36, 5.614], [0.051, 3.935, 6.335], [9.167, 5.577, 12.562], [9.838, 3.474, 7.729], [5.157, 3.071, 10.014], [8.956, 8.503, 7.748], [1.669, 0.049, 10.146], [9.493, 4.334, 13.62], [6.228, 2.299, 9.1], [4.578, 7.365, 8.129], [5.369, 8.294, 5.86], [9.338, 4.465, 5.381], [6.944, 7.804, 11.415], [8.583, 6.984, 5.47], [2.973, 9.179, 6.601], [0.521, 2.339, 10.404], [1.333, 9.26, 6.559], [5.412, 1.902, 7.776], [1.72, 3.978, 12.285], [9.041, 8.372, 6.126], [4.157, 10.008, 15.054], [1.845, 1.586, 6.457], [8.059, 8.485, 12.347], [5.596, 4.886, 7.501], [4.539, 2.801, 11.465], [5.822, 10.045, 9.437], [3.397, 1.702, 6.048], [9.395, 0.166, 12.173], [3.217, 5.222, 8.241], [0.969, 8.95, 8.115], [6.674, 5.241, 5.24], [6.433, 8.085, 22.89], [9.098, 8.067, 17.7], [10.389, 6.346, 23.263], [9.257, 0.803, 17.47], [7.93, 9.785, 17.808], [6.457, 9.691, 19.252], [2.331, 9.842, 23.31], [5.136, 9.834, 23.259], [2.65, 4.587, 21.486], [10.43, 4.598, 21.3], [7.24, 9.868, 15.93], [6.647, 1.256, 17.82], [2.332, 6.336, 23.304], [7.906, 1.088, 21.499], [6.432, 1.085, 22.886], [7.578, 9.838, 23.316], [7.824, 6.322, 18.141], [10.436, 1.089, 21.303], [1.637, 4.313, 18.146], [10.382, 2.849, 23.254], [2.656, 1.087, 21.495], [1.228, 9.79, 19.543], [5.186, 8.079, 21.301], [7.908, 8.092, 21.505], [2.544, 9.831, 18.061], [4.436, 2.809, 19.507], [1.542, 1.116, 17.811], [5.179, 4.584, 21.294], [2.326, 2.841, 23.305], [1.184, 6.473, 19.323], [5.259, 0.921, 19.198], [6.927, 4.466, 17.995], [2.642, 6.194, 17.908], [10.438, 8.103, 21.31], [4.465, 4.344, 12.116], [7.902, 4.593, 21.493], [3.77, 6.336, 21.777], [7.573, 2.838, 23.305], [9.02, 6.342, 21.789], [1.182, 4.59, 22.883], [2.278, 4.821, 14.064], [5.185, 1.081, 21.298], [3.931, 9.803, 19.636], [5.135, 6.33, 23.255], [5.286, 7.999, 19.102], [9.672, 2.865, 19.499], [0.044, 8.147, 19.174], [5.617, 0.434, 16.059], [5.131, 2.837, 23.252], [2.188, 6.128, 15.899], [3.819, 8.06, 17.597], [1.188, 8.092, 22.893], [1.182, 1.091, 22.888], [3.937, 6.332, 19.63], [3.771, 9.838, 21.782], [7.578, 6.335, 23.314], [9.016, 2.842, 21.78], [4.171, 4.905, 17.521], [10.388, 9.85, 23.274], [3.766, 2.838, 21.775], [1.271, 8.306, 17.438], [7.016, 4.548, 11.568], [6.115, 2.044, 15.174], [-0.008, 4.728, 19.093], [9.504, 5.25, 17.362], [6.428, 4.586, 22.882], [10.446, 0.996, 19.045], [9.024, 9.842, 21.794], [2.656, 8.09, 21.498], [5.284, 4.688, 19.134], [6.543, 7.742, 17.504], [9.178, 6.373, 19.692], [2.218, 7.743, 11.703], [6.463, 6.375, 19.63], [5.326, 1.899, 12.502], [3.944, 7.784, 15.201], [3.449, 1.211, 13.729], [3.001, 2.873, 17.163], [3.028, 6.634, 13.434], [10.516, 0.102, 14.064], [4.12, 0.715, 17.514], [3.016, 3.239, 14.892], [8.306, 3.822, 14.561], [10.481, 6.9, 15.795], [7.395, 1.905, 13.329], [1.306, 1.448, 12.934], [7.921, 2.91, 16.729], [9.2, 9.855, 19.63]]}, "run_times": ["melt and quench of 2 cells with the learned potential PET-MAD, 64 runs (160 atoms): 2,418 to 5,605 s each on 4 vCPUs (AMD EPYC, Intel Xeon).", "r²SCAN relaxation, 128 runs (160 atoms): 101 to 1,026 s each on 16 vCPUs (AMD EPYC, Intel Xeon).", "HSE06 single point, 4 runs (160 atoms): 413 to 654 s each on 16 vCPUs (AMD EPYC)."]}